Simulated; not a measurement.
{"formula": "YPt", "space_group": "Pnma", "property": "surface energy and work function", "of": {"face": "(1 0 0)", "termination": "Pt, with Y at 0.98 Å beneath it as cut"}, "method": {"name": "r²SCAN on a slab", "program": "dft", "known_error": "In our r²SCAN tests, work functions were 0.2 eV too low on average and up to 0.7 (37 faces of 16 crystals), and five elements' mean surface energies within 21% of measurement; compounds' are untested."}, "notes": ["The surface stress is rough: in our test on one face of a metal, it went from 0.8 to 1.9 N/m with the mesh and the thickness.", "The cut breaks 24.1 Y–Pt (2.98 to 3.03 Å) and 8.0 Pt–Pt (2.88 Å) bonds per nm², for the two new faces together.", "The slab is bare and stoichiometric. A learned potential (PET-OMat) chose its cut and starting positions, from which r²SCAN relaxed it. A reconstruction may have been missed, and no other thickness was tried.", "The values leave out spin–orbit coupling."], "structure": {"cell": {"a": 7.079, "b": 4.489, "c": 5.555}, "sites": [["Y", "4c", 0.1823, 0.25, 0.1405], ["Pt", "4c", 0.0433, 0.25, 0.6535]], "relaxed_in": "r²SCAN", "starting_structure": "a calculated one from the Materials Project", "slab": {"atoms": 16, "thickness_A": 14.2, "surface_cell": {"a": 4.49, "b": 5.55, "gamma": 90.0}}}, "values": {"surface_energy_J_per_m2": 1.34, "work_function_eV": 3.88, "tensile_surface_stress_averaged_over_directions_N_per_m": 1.1, "outer_atoms_move_out_from_slab_middle_A": {"Pt": -0.23}}, "ground_state": {"method": "r²SCAN", "program": "dft", "energy_above_hull_meV_per_atom": 0, "magnetic_order": "none"}, "notes_on_the_results": {"notes": ["Another cut of this face gives 1.44 J/m²."]}, "run_times": {"this_property": ["The learned potential PET-OMat, first guess at the structure, which DFT may not use (8 atoms): 8 s on 4 vCPUs (Intel Xeon).", "The learned potential PET-OMat, screening and relaxations of candidate slabs, 3 runs (at most 112 atoms): from 33 s (1 face) to 2.3 min (13 faces) on 16 vCPUs (AMD EPYC), summing to 3.5 min.", "r²SCAN relaxation in a fixed cell, 4 runs (cell with vacuum): from 19 s (16 atoms, 63 k-points, 5 steps) to 40 s (32 atoms, 28 k-points, 4 steps) on 16 vCPUs (AMD EPYC), summing to 2.2 min.", "r²SCAN single point, 7 runs: from 14 s (8 atoms, 1,300 k-points) to 48 s (24 atoms, 104 k-points, cell with vacuum) on 16 vCPUs (AMD EPYC), summing to 3.6 min.", "Together these used 2.5 vCPU-hours.", "These runs were for 4 cuts of its faces together."]}}